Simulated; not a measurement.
{"step": "Ti(NH3)CpCl* → Ti(NH3)(Cp)* + Cl*", "abbreviations": {"Cp": "cyclopentadienyl, C5H5"}, "face": "TiN(100)", "about": "Part of a network of reactions for the thermal atomic layer deposition of TiN on itself. The slab was cut from the crystal at rev-vdW-DF2's lattice (a = 4.230 Å), and is 6.4 Å thick, with its lowest 50% of atoms held and N and Ti outermost. In rev-vdW-DF2 it had the lowest surface energy of 6 endings with the film's own formula, of 6 low-index faces that aren't polar, each in its smallest cell. In rev-vdW-DF2's tests of this slab with Cl, CO and an adatom, a finer k-mesh than the energies' moved an energy of adsorption by up to 0.03 eV (1.4%), a wider cell (where the site was the same) by 0.010 eV (0.5%), and more held layers by 0.12 eV (6.2%), where the percentages are of those energies' mean size. Its low work function can bring the program's warning of density in the vacuum, but 7.5 Å more vacuum moved the energies of NH₃, NH₂ and Br by under 0.001 eV (0.1% of their binding). Vibrations are taken on a rigid slab, so by the reduced mass the stretch of a bond to one of its N, other than H's, can be a quarter or more too low.", "method": "Plane-wave PAW DFT in our DFT code. rev-vdW-DF2 made the structures and vibrations, from starts that learned potentials proposed, and r²SCAN+rVV10, optB88-vdW and RPBE are single points on those structures. optB88-vdW is close kin to rev-vdW-DF2, so their agreement shows little, and RPBE has no dispersion, so it binds large fragments too weakly. A star marks what is adsorbed. Each fragment is alone in its cell on a clean face, where a film that grows is crowded and rough. Energies are electronic, with no zero-point energy unless they say so. The slab is Ti48N48, with its lowest 48 atoms held, in a cell of 1.07 nm² by 25 Å, with a dipole correction. Its k-mesh is 2×2 shifted for structures and 3×3 for energies, which are extrapolated from a Gaussian smearing of 0.2 eV. Each energy had a search for lower electronic states. rev-vdW-DF2's also tested for a magnet, and the other methods have spin only where it found one. Wavenumbers are with the slab held still, so by the reduced mass the stretch of a bond to one of its atoms is too low, by up to about half where that atom is much the lighter. Reactants and products are each at their lowest found, and apart, from runs that aren't among those timed here. Atoms count as bonded within 1.22 times the sum of their covalent radii plus 0.1 Å, and hollows of different stacking aren't told apart.", "search": "The learned potential PET-MAD began 18 scans and 40 guesses with the bonds half made, and refined the lowest, which it also tried at 24 other places. Another learned potential climbed from 32 copies of the lowest tops. DFT tried 3 of the lowest paths, and a lower one may exist. Moves between sites and conformers are taken to be faster than the step. One calculator jumped between all these structures, which is the likely cause of any warning on its trajectory's energy.", "known_errors": ["Against 15 barriers of small molecules on Ru, Rh, Ir and NiAl, derived from measurements (three are those of functionals that match molecular beams, one of them RPBE), the mean absolute error was 0.41 eV (46% of the mean size) in rev-vdW-DF2, 0.50 (55%) in r²SCAN+rVV10, 0.35 (39%) in optB88-vdW and 0.16 (18%) in RPBE. On average rev-vdW-DF2 put the 7 from the gas 0.56 eV (77%) too low, the 5 splittings on the surface 0.29 eV (31%) too low and the 3 recombinations 0.28 eV (22%) too high. In rev-vdW-DF2, 29 differences between them of over 0.2 eV (0.87 on average) were 58% off, and 86% had the right sign. So rev-vdW-DF2 missed our pass mark (0.2 eV and 25%, with differences under 50% off and 85% right in sign). RPBE met it. Trends between faces are barely tested. No measured case had a halogen, a precursor or a large ligand, or was on Mo or a silicide.", "In all 26 whole reactions that were checked against tabulated enthalpies (of metal halides, carbonyls and RuO₄), all four methods put the way from the gaseous precursor to the film too far uphill, by a mean 1.6 to 1.9 eV a molecule (47% to 57% of the mean size). Their spread doesn't show this error, and how it's shared among the steps is unknown.", "A random 162 steps were searched again on PET-MAD alone, about three times as hard and from another seed. In rev-vdW-DF2 its top was over 0.1 eV lower (about 14% of a typical barrier) in 24, and that much higher in 11. Only 10 of the lower ones were converged saddles that lead to the products, and those were at most 0.5 eV lower.", "As a test of the program alone, VASP made r²SCAN+rVV10 single points on the same structures for 1099 steps of smaller fragments without spin. Its barriers differed from our DFT code's by a mean 0.004 eV (0.6% of their mean size), and by at most 0.03."], "outcome": "The top is a saddle that was converged on DFT's forces, with a negative curvature along its mode. DFT relaxations from its two sides gave the structures before and after it. Those could stop at 0.05 eV/Å, so either may be a shelf and no true minimum.", "top_above_the_reactants_eV": {"rev-vdW-DF2": 0.73, "r²SCAN+rVV10": 0.75, "optB88-vdW": 0.71, "RPBE": 0.64, "range": "0.11 eV, 16% of their mean size (0.04 eV without RPBE)"}, "reaction_energy_eV": {"rev-vdW-DF2": 0.82, "r²SCAN+rVV10": 0.88, "optB88-vdW": 0.8, "RPBE": 0.65, "range": "0.23 eV, 29% of their mean size (0.08 eV without RPBE)", "signs": "agree"}, "rates": {"about": "By transition-state theory, at kT/h over the highest in free energy of the top and the two sides, with no tunnelling, diffusion or count of equivalent paths. Where two fragments meet, a constant is per site, and is to be multiplied by both coverages. The adsorbate's atoms vibrate harmonically on a rigid slab, with imaginary modes and those under 50 cm⁻¹ raised to that, which understates the entropy of what is loosely bound.", "°C": [200, 300, 400], "forward": {"rev-vdW-DF2_zero_point_change_to_the_top_eV": -0.02, "rev-vdW-DF2_prefactor_over_the_top_at_300_°C_per_s": "6.7e+12", "log10_rate_constant_per_s": {"rev-vdW-DF2": [5.2, 6.6, 7.5], "r²SCAN+rVV10": [4.7, 6.4, 7.4], "optB88-vdW": [5.4, 6.7, 7.7], "RPBE": [6.2, 7.4, 8.2], "range": [1.5, 1.0, 0.8], "range_without_RPBE": [0.7, 0.3, 0.3]}}, "backward": {"rev-vdW-DF2_zero_point_change_to_the_top_eV": 0.01, "rev-vdW-DF2_prefactor_over_the_top_at_300_°C_per_s": "1.2e+12", "log10_rate_constant_per_s": {"rev-vdW-DF2": [12.8, 12.7, 12.6], "r²SCAN+rVV10": [13.0, 13.1, 13.0], "optB88-vdW": [12.9, 12.7, 12.6], "RPBE": [12.1, 12.1, 12.1], "range": [0.9, 1.0, 0.9], "range_without_RPBE": [0.2, 0.4, 0.4]}}}, "in_rev-vdW-DF2": {"apart": {"Ti(NH3)CpCl*": "Ti to 1 N and 4 Ti; Cl to 1 Ti", "Ti(NH3)(Cp)*": "Ti to 1 N and 4 Ti", "Cl*": "Cl to 1 Ti"}, "along_the_path": {"before": {"eV_against_the_top_on_the_structures_mesh": -0.74, "parting_Ti1–Cl12_Å": 2.42, "bonded": "Ti to 1 N and 4 Ti; Cl to 1 Ti; N to 1 Ti"}, "top": {"eV_against_the_top_on_the_structures_mesh": 0.0, "parting_Ti1–Cl12_Å": 3.39, "bonded": "Ti to 1 N and 4 Ti; Cl to 2 Ti"}, "after": {"eV_against_the_top_on_the_structures_mesh": -0.26, "parting_Ti1–Cl12_Å": 4.47, "bonded": "Ti to 1 N and 4 Ti; C to 1 Ti; Cl to 1 Ti"}}, "at_the_top": {"bonds_to_the_slab_Å": {"Ti1–N(s)": [1.98], "Ti1–Ti(s)": [2.94, 2.97, 3.08, 3.1], "Cl12–Ti(s)": [2.82, 2.95]}, "own_bonds_Å": {"Ti1–C2": 2.37, "Ti1–C4": 2.33, "C2–C4": 1.42, "Ti1–C6": 2.32, "C4–C6": 1.43, "Ti1–C8": 2.35, "C6–C8": 1.43, "Ti1–C10": 2.38, "C2–C10": 1.42, "C8–C10": 1.42, "Ti1–N13": 2.25}, "bader_charge_e": -0.04, "bader_charges_e": {"Ti1": 1.34, "C2": -0.14, "C4": -0.15, "C6": -0.25, "C8": -0.16, "C10": -0.15, "Cl12": -0.74, "N13": -1.17}, "work_function_eV": {"clean": 3.17, "with_it": 3.19}, "d_band_centre_of_the_bonded_atoms_when_clean_eV": 0.79, "moment_of_the_cell_μB": 1.03, "largest_move_of_a_slab_atom_Å": 0.14, "wavenumbers_cm-1": "82i 51 69 88 94 100 124 134 151 182 199 280 285 318 367 373 579 591 593 670 756 768 801 811 823 868 900 979 988 1034 1046 1104 1229 1233 1336 1349 1402 1409 1575 1582 3006 3090 3113 3130 3145 3148 3183 3391", "structure_Å": "Ti1 0.00 0.00 1.99; C2 0.68 -0.56 4.19; H3 1.21 0.18 4.80; C4 1.30 -1.44 3.27; H5 2.37 -1.53 3.07; C6 0.27 -2.21 2.64; H7 0.42 -3.12 2.05; C8 -0.99 -1.77 3.17; H9 -1.97 -2.18 2.92; C10 -0.72 -0.76 4.13; H11 -1.48 -0.22 4.70; Cl12 2.92 1.66 2.43; N13 -0.24 2.16 2.57; H14 -0.79 2.18 3.44; H15 -0.57 2.98 2.01; H16 0.76 2.34 2.80; Ti(s) -0.46 1.96 -0.14; Ti(s) 2.13 0.30 -0.06; Ti(s) -2.18 -0.58 -0.10; Ti(s) 0.39 -2.28 -0.08; N(s) -0.03 -0.14 0.01; Ti(s) 3.68 2.74 -0.06"}}, "notes": ["In rev-vdW-DF2, r²SCAN+rVV10, optB88-vdW the top lies below the reactants or the products, so the barrier is only the rise to the higher of those."], "notes_on_the_results": {"doubts": ["The minimum just after the top lies 0.35 eV below the products apart, so the way back from there is that much higher."]}, "run_times": ["a search for a fragment's poses with the learned potential PET-MAD (112 atoms): 757 s on 16 vCPUs (Intel Xeon).", "a search for a step's saddles with the learned potential PET-MAD (112 atoms): 1,606 s on 16 vCPUs (AMD EPYC).", "rev-vdW-DF2 search for a saddle and its ends in our DFT code, with the learned potential PET-MAD choosing the steps (112 atoms): 1,837 s on 16 vCPUs (AMD EPYC).", "rev-vdW-DF2 relaxation of a slab in our DFT code (96 atoms): 72 s on 16 vCPUs (Intel Xeon).", "rev-vdW-DF2 single point on a slab in our DFT code, with a search for lower electronic states, 2 runs (96 atoms): 53 to 339 s each on 16 vCPUs (AMD EPYC, Intel Xeon).", "r²SCAN+rVV10 single point on a slab in our DFT code, with a search for lower electronic states (96 atoms): 141 s on 16 vCPUs (AMD EPYC).", "optB88-vdW single point on a slab in our DFT code, with a search for lower electronic states (96 atoms): 53 s on 16 vCPUs (AMD EPYC).", "RPBE single point on a slab in our DFT code, with a search for lower electronic states (96 atoms): 125 s on 16 vCPUs (Intel Xeon).", "searches for saddles and their ends with a learned potential, and not DFT (112 atoms): 24 s on one shared H100.", "rev-vdW-DF2 single point on a slab in our DFT code, with a search for lower electronic states (112 atoms): 240 s on 32 vCPUs (AMD EPYC).", "r²SCAN+rVV10 single point on a slab in our DFT code, with a search for lower electronic states (112 atoms): 341 s on 32 vCPUs (Intel Xeon).", "optB88-vdW single point on a slab in our DFT code, with a search for lower electronic states (112 atoms): 206 s on 32 vCPUs (AMD EPYC).", "RPBE single point on a slab in our DFT code, with a search for lower electronic states (112 atoms): 230 s on 32 vCPUs (Intel Xeon).", "rev-vdW-DF2 force constants of an adsorbate by finite differences in our DFT code, 3 runs (112 atoms): 807 to 1,870 s each on 16 vCPUs (AMD EPYC, Intel Xeon)."]}